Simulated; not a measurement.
{"material": "amorphous Al₇₃B₁₅Ca₁₂ oxide", "family": "silicate glasses and oxynitrides", "design": {"base": "Al", "second": "B", "second_percent": 15, "third": "Ca", "third_percent": 12, "fourth": null, "fourth_percent": 0, "nitrogen": 0}, "nominal_atomic_percent": {"Al": 29.92, "B": 6.15, "Ca": 4.92, "O": 59.02}, "method": "One cell of this glass, which learned potentials quenched from the melt and DFT then relaxed. One cell's values scatter about the glass's. Springs kept the hot anions from pairing. So fast a quench leaves more disorder than a real glass has, and the composition may really crystallise or unmix. VASP then calculated the cells in r²SCAN+rVV10 at one k-point, without spin. A cell counts as relaxed if no force is over 0.15 eV/Å. A learned potential proposes how the ions follow a strain or a field, and directions in which it slides are pinned. That can leave one cell's modulus a fifth too high. The moduli are Voigt's averages, an upper bound. Neighbours are counted within 1.32 times the cation's usual distance to its three nearest anions, and their means are over the cations. The mean bond length averages each kind of bond's median. The formation energy is from the elements' crystals and molecules, whose runs had their own cutoff and k-meshes, with no correction. The electrons' responses are plain r²SCAN's. The spectrum is of independent electrons on a finer mesh, with the empty bands raised by HSE06's shift. Tauc's line is fitted where α is 30,000 to 200,000 per cm, and no gap is given where it ends well below the cells' lowest transitions. The index is at 633 nm, from ε∞ in a finite field, with that spectrum's dispersion.", "check_against_measurements": {"summary": "Against measurements on dense films and bulk glasses of oxides and oxynitrides, this method's mean error, and its root-mean-square error in a change, were: density 1% low and 5% (45 cases); Young's modulus 18% low and 21% (29 cases); index 1% high and 3% (34 cases); dielectric constant κ 3% low and 37% (76 cases); Tauc gap 13% low and 23% (31 cases, and 1 with no value). Over amorphous materials of all sorts, they were 1% high and 2% for 50 bond lengths, and 1% high and 13% for 53 coordination numbers. No formation energy or thermal conductivity was compared.", "properties": {"density": {"bar": "met", "least_change_taken_as_resolved": "12%"}, "Young's modulus": {"bar": "missed, with an error in a change of 21% (23% among films), against a bar of 11% and 64% for predicting no change", "least_change_taken_as_resolved": "26%"}, "refractive index": {"bar": "missed, with an error in a change of 4.1% among films, against a bar of 3.5% and 19% for predicting no change", "least_change_taken_as_resolved": "7%"}, "dielectric constant κ": {"bar": "missed, with an error in a change of 37% (45% among films), against a bar of 15% and 90% for predicting no change", "least_change_taken_as_resolved": "45%"}, "Tauc gap": {"bar": "missed, with an error in a change of 23%, against a bar of 9% and 39% for predicting no change", "least_change_taken_as_resolved": "26%"}, "mean bond length": {"bar": "missed, with an error in a change of 2.7% among films, against a bar of 2% and 22% for predicting no change", "least_change_taken_as_resolved": "4%"}, "mean coordination number": {"bar": "missed, with an error in a change of 13% (15% among films), against a bar of 10% and 69% for predicting no change", "least_change_taken_as_resolved": "17%"}}}, "atoms_in_the_cell": {"Al": 30, "B": 6, "Ca": 5, "O": 59}, "density_g_per_cm3": 3.056, "youngs_modulus_gpa": 122.573, "mean_coordination": 4.829, "mean_bond_length_angstrom": 1.885, "formation_energy_ev_per_atom": -3.145, "static_dielectric_constant": 9.151, "refractive_index": 1.668, "tauc_gap_ev": 5.923, "bulk_modulus_gpa": 84.76, "shear_modulus_gpa": 48.679, "electronic_dielectric_constant": 2.741, "hse06_gap_between_levels_at_gamma_ev": 5.546, "failures": [], "structure_from_the_learned_potential": {"cubic_cell_side_angstrom": 10.349, "positions_angstrom": {"Al": [[7.433, 9.377, 4.88], [2.687, 4.892, 0.49], [8.792, 6.192, 1.585], [3.891, 7.819, 3.054], [9.983, 6.427, 6.304], [2.917, 0.418, 4.401], [7.654, 4.637, 9.605], [5.132, 5.389, 2.597], [1.511, 10.209, 9.499], [4.862, 3.274, 0.149], [5.477, 3.802, 7.255], [3.998, 4.822, 5.137], [7.061, 1.667, 10.345], [2.499, 2.024, 1.5], [6.738, 7.375, 3.268], [10.196, 9.574, 6.238], [2.038, 0.648, 6.957], [4.065, 0.307, 10.058], [1.668, 3.926, 6.351], [2.468, 6.236, 7.738], [9.843, 8.111, 3.413], [3.271, 7.9, 9.476], [1.208, 8.131, 1.397], [6.785, 6.4, 6.315], [0.442, 5.05, 8.906], [8.962, 0.218, 8.583], [7.401, 1.36, 6.764], [2.847, 2.843, 8.543], [8.666, 4.141, 6.972], [0.206, 3.809, 1.656]], "B": [[9.946, 1.604, 0.35], [1.531, 3.077, 3.552], [7.207, 0.266, 2.482], [8.157, 8.159, 7.847], [4.494, 1.973, 5.842], [4.573, 2.624, 3.316]], "Ca": [[1.62, 5.868, 3.652], [4.75, 8.941, 6.324], [10.111, 0.854, 3.481], [8.015, 3.581, 3.767], [6.67, 8.3, 0.181]], "O": [[4.478, 1.682, 4.329], [6.799, 5.589, 3.132], [6.688, 10.174, 6.174], [1.964, 4.409, 8.196], [7.551, 1.276, 8.639], [5.743, 2.128, 6.547], [7.813, 1.303, 3.127], [6.607, 7.713, 5.031], [0.109, 6.833, 1.949], [9.169, 8.084, 6.882], [8.331, 5.689, 6.042], [0.627, 2.139, 1.066], [4.411, 4.844, 1.082], [1.691, 8.553, 10.089], [0.11, 3.117, 3.457], [0.653, 6.518, 7.891], [2.637, 5.564, 6.099], [3.971, 6.152, 3.85], [3.323, 7.818, 7.703], [9.133, 0.495, 6.873], [4.282, 2.313, 2.032], [2.924, 0.818, 8.682], [9.188, 9.37, 4.633], [3.665, 9.189, 4.102], [2.604, 0.415, 0.711], [1.306, 0.059, 5.348], [2.892, 3.069, 0.013], [6.663, 3.48, 0.174], [5.369, 7.446, 2.155], [0.433, 9.301, 2.45], [9.242, 4.286, 8.752], [0.19, 7.142, 4.768], [7.848, 6.208, 0.09], [4.564, 8.993, 9.909], [8.156, 2.795, 5.998], [1.651, 2.321, 7.195], [5.404, 5.319, 6.17], [4.496, 3.578, 8.686], [3.89, 3.272, 6.189], [8.348, 8.956, 8.948], [2.614, 7.351, 2.016], [8.743, 2.076, 0.5], [5.257, 1.507, 10.148], [0.024, 4.57, 6.323], [0.865, 4.874, 0.26], [2.043, 1.634, 3.281], [8.306, 7.631, 2.566], [3.008, 6.183, 9.601], [7.052, 0.156, 1.11], [6.963, 7.493, 7.715], [10.244, 0.585, 9.796], [6.751, 9.533, 3.266], [9.016, 4.526, 1.917], [3.653, 0.728, 6.14], [2.122, 3.751, 4.604], [1.973, 3.893, 2.246], [4.933, 3.888, 3.708], [0.964, 9.818, 7.771], [6.996, 4.442, 7.94]]}}, "structure_relaxed_by_dft": {"cubic_cell_side_angstrom": 10.313, "positions_angstrom": {"Al": [[7.412, 9.374, 4.926], [2.715, 4.955, 0.554], [8.488, 6.09, 1.75], [3.791, 7.74, 2.976], [9.947, 6.434, 6.31], [2.896, 0.41, 4.351], [7.652, 4.601, 9.612], [5.202, 5.419, 2.553], [1.522, 10.146, 9.479], [4.859, 3.268, 0.146], [5.483, 3.792, 7.239], [4.023, 4.805, 5.11], [7.029, 1.621, 0.022], [2.499, 2.038, 1.468], [6.664, 7.559, 3.223], [10.173, 9.531, 6.18], [2.037, 0.634, 6.932], [4.065, 0.296, 10.007], [1.664, 3.906, 6.328], [2.474, 6.212, 7.692], [9.776, 8.068, 3.389], [3.262, 7.861, 9.426], [1.108, 7.923, 1.37], [6.761, 6.411, 6.318], [0.461, 5.061, 8.905], [8.993, 0.233, 8.535], [7.399, 1.365, 6.764], [2.844, 2.846, 8.522], [8.65, 4.137, 6.959], [0.213, 3.873, 1.637]], "B": [[9.926, 1.588, 0.373], [1.536, 3.066, 3.525], [7.083, 0.251, 2.527], [8.124, 8.158, 7.838], [4.503, 1.967, 5.807], [4.63, 2.636, 3.281]], "Ca": [[1.575, 5.815, 3.754], [4.718, 8.918, 6.291], [10.067, 0.83, 3.36], [7.988, 3.498, 3.74], [6.679, 8.254, 0.125]], "O": [[4.488, 1.691, 4.287], [6.922, 5.708, 2.96], [6.66, 10.127, 6.238], [1.951, 4.402, 8.151], [7.579, 1.295, 8.63], [5.745, 2.118, 6.524], [7.725, 1.26, 3.187], [6.589, 7.691, 5.025], [10.298, 6.689, 2.106], [9.114, 8.078, 6.853], [8.302, 5.695, 6.062], [0.641, 2.199, 1.03], [4.448, 4.84, 1.077], [1.67, 8.476, 10.074], [0.109, 3.13, 3.435], [0.653, 6.511, 7.869], [2.639, 5.548, 6.049], [4.006, 6.113, 3.82], [3.301, 7.803, 7.65], [9.112, 0.496, 6.819], [4.296, 2.334, 2.004], [2.924, 0.795, 8.635], [9.144, 9.361, 4.586], [3.572, 9.125, 4.001], [2.605, 0.423, 0.696], [1.303, 0.063, 5.309], [2.896, 3.101, 0.017], [6.666, 3.431, 0.206], [5.298, 7.431, 2.114], [0.446, 9.192, 2.392], [9.245, 4.257, 8.747], [0.201, 7.196, 4.807], [7.748, 6.173, 0.122], [4.549, 8.949, 9.861], [8.141, 2.796, 5.978], [1.658, 2.31, 7.166], [5.411, 5.304, 6.158], [4.495, 3.575, 8.654], [3.907, 3.27, 6.154], [8.347, 8.955, 8.935], [2.541, 7.111, 1.945], [8.692, 1.901, 0.632], [5.24, 1.503, 10.074], [0.032, 4.575, 6.268], [0.901, 4.944, 0.284], [2.036, 1.623, 3.234], [8.222, 7.77, 2.474], [3.046, 6.146, 9.534], [6.909, 0.128, 1.167], [6.925, 7.485, 7.732], [10.262, 0.624, 9.734], [6.607, 9.503, 3.348], [8.908, 4.408, 1.811], [3.643, 0.721, 6.081], [2.142, 3.704, 4.593], [1.981, 3.907, 2.249], [5.066, 3.892, 3.674], [0.956, 9.766, 7.736], [7.0, 4.403, 7.941]]}}, "run_times": ["melt and quench on the learned potential PET-MAD-S 1.6 (with VASP's single points, to correct its pressure), 6 runs (98 to 100 atoms): 6,062 to 6,881 s each on 4 vCPUs (AMD EPYC).", "r²SCAN+rVV10 relaxation in VASP, 6 runs (98 to 100 atoms): 264 to 755 s each on 16 vCPUs (AMD EPYC, Intel Xeon).", "r²SCAN response to a field in VASP, 4 runs (100 atoms): 774 to 1,437 s each on 16 vCPUs (AMD EPYC).", "r²SCAN+rVV10 force constants in VASP, 4 runs (100 atoms): 456 to 1,082 s each on 16 vCPUs (AMD EPYC, Intel Xeon).", "r²SCAN+rVV10 elastic constants in VASP, 6 runs (98 to 100 atoms): 641 to 942 s each on 16 vCPUs (AMD EPYC, Intel Xeon).", "HSE06 levels in VASP, 4 runs (100 atoms): 110 to 175 s each on 16 vCPUs (AMD EPYC, Intel Xeon).", "r²SCAN optical spectrum in VASP, 4 runs (100 atoms): 367 to 628 s each on 16 vCPUs (AMD EPYC, Intel Xeon)."]}